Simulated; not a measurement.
{"formula": "Sr2Ca(AsO4)2", "space_group": "R-3m", "property": "Seebeck coefficient against doping and temperature", "of": {"carriers": "holes"}, "method": {"name": "Boltzmann equation at a constant relaxation time, on HSE06's bands with spin–orbit coupling, as our own script fitted them to its levels and r²SCAN's", "program": "The DFT code and BoltzTraP2 26.3.1", "known_error": "In our only tests with gaps over 1 eV in r²SCAN, on three oxides and TiCoSb, whose gaps reach 2.2 eV, it fell short of all 14 measured coefficients, typically by a third."}, "notes": ["BoltzTraP2 interpolated the bands from 98 k-points that symmetry leaves distinct, and misses further points near the edges by about 2 meV.", "Each mass is that of one parabolic band with as many holes and the same conductivity or Seebeck coefficient.", "The values without an axis are for grains of all orientations side by side.", "While one sign of carrier conducts, the coefficient depends on how the relaxation time changes with energy, and not on its length. The second set of values has scattering in proportion to the density of states, which in doped crystals missed measurements by more, nearly always falling short, and sometimes had the wrong sign.", "Doping only moves the Fermi level in the static crystal's bands, which is crude at 10²¹ per cm³. Phonon drag and polarons are left out, and whether the crystal can be so doped or so heated isn't calculated.", "The remaining notes are on the crystal's structure and ground state.", "The gap in r²SCAN is typically 20 to 30% too narrow, by our tests."], "caution": "Some of these results are doubtful; see the notes after them.", "structure": {"cell": {"a": 5.554, "c": 19.77}, "sites": [["Sr", "6c", 0, 0, 0.2015], ["Ca", "3a", 0, 0, 0], ["As", "6c", 0, 0, 0.4035], ["O", "6c", 0, 0, 0.3193], ["O", "18h", 0.1669, 0.8331, 0.0982]], "relaxed_in": "r²SCAN", "starting_structure": "a calculated one, made by putting other elements into a structure from the Materials Project or the Crystallography Open Database and relaxing it with the learned potential PET-OMat"}, "values": {"net_doping_per_cm3": [1e+18, 1e+19, 1e+20, 1e+21], "seebeck_coefficient_microvolt_per_K": {"300 K": [716, 518, 323, 147], "600 K": [810, 612, 414, 222], "900 K": [858, 660, 462, 266]}, "seebeck_coefficient_with_scattering_by_density_of_states_microvolt_per_K": {"300 K": [641, 443, 251, 86], "600 K": [742, 544, 347, 160], "900 K": [799, 601, 403, 210]}, "seebeck_coefficient_by_axis_microvolt_per_K": {"a": {"300 K": [740, 542, 346, 168], "600 K": [828, 630, 432, 238], "900 K": [873, 674, 476, 280]}, "c": {"300 K": [698, 500, 304, 126], "600 K": [790, 592, 394, 204], "900 K": [839, 641, 442, 247]}}, "conductivity_over_relaxation_time_1e18_per_ohm_m_s": {"300 K": [0.0081, 0.081, 0.8, 7.3], "600 K": [0.0063, 0.063, 0.63, 5.9], "900 K": [0.0049, 0.049, 0.49, 4.6]}, "conductivity_over_relaxation_time_by_axis_1e18_per_ohm_m_s": {"a": {"300 K": [0.0053, 0.053, 0.53, 5.4], "600 K": [0.0049, 0.049, 0.49, 4.8], "900 K": [0.0041, 0.041, 0.41, 4.0]}, "c": {"300 K": [0.014, 0.14, 1.3, 11], "600 K": [0.0091, 0.091, 0.9, 8.1], "900 K": [0.0064, 0.064, 0.64, 6.0]}}, "fermi_level_below_the_valence_band_top_eV": {"300 K": [-0.15, -0.09, -0.02, 0.05], "600 K": [-0.36, -0.24, -0.12, 0.01], "900 K": [-0.6, -0.42, -0.24, -0.06]}, "conductivity_mass_in_electron_masses": {"300 K": [3.5, 3.5, 3.5, 3.8], "600 K": [4.5, 4.5, 4.5, 4.8], "900 K": [5.8, 5.8, 5.8, 6.1]}, "seebeck_mass_in_electron_masses": {"300 K": [5.6, 5.6, 5.7, 5.9], "600 K": [5.8, 5.8, 5.8, 5.8], "900 K": [5.6, 5.6, 5.6, 5.6]}, "highest_power_factor_over_relaxation_time_1e10_W_per_m_K2_s": {"300 K": 16, "600 K": 29, "900 K": 33}, "doping_at_that_power_factor_per_cm3": {"300 K": 1e+21, "600 K": 1e+21, "900 K": 1e+21}, "seebeck_coefficient_at_that_power_factor_microvolt_per_K": {"300 K": 147, "600 K": 222, "900 K": 266}, "gap_of_these_bands_eV": 6.14}, "ground_state": {"method": "r²SCAN", "program": "dft", "energy_above_hull_meV_per_atom": 18, "magnetic_order": "none"}, "notes_on_the_results": {"notes": ["The bands are r²SCAN's, corrected by a fit to HSE06's own levels at 36 k-points. Near the edges the fit misses a point that is left out of it by about 3 meV, on average.", "The bands have a gap of 6.14 eV, against a gap of 5.04 eV in r²SCAN with spin–orbit coupling.", "Within 0.3 eV of their top, the valence bands have maxima at the zone-boundary point k = (0, 0, 1.5) (one valley), at the zone-boundary point k = (0, 0, 1.5) (one valley, 0.02 eV lower), at the zone-boundary point k = (0, 0, 1.5) (one valley, 0.10 eV lower), at the zone-boundary point k = (0, 0.5, 1) (3 valleys, 0.19 eV lower) and further off at other points. Here k is in the reciprocal axes of the conventional cell. Valleys with a barrier of under 15 meV between them count as one.", "The highest power factor is sought among the dopings of 10¹⁷ to 10²¹ per cm³ that give the coefficient the carriers' own sign, and leave the Fermi level within 0.5 eV of the gap. At 300, 600 and 900 K it is still rising at one of those limits."]}, "run_times": {"this_property": ["r²SCAN+SOC single point with band energies, 4 runs (13 atoms, 4×4×4 k-mesh): from 8 s (bands at 5 k-points) to 34 s (bands at 84 k-points) on 16 vCPUs (Intel Xeon), summing to 70 s.", "Gaussian-process model of a hybrid's correction to the bands, 3 runs: 2 s each on 4 vCPUs (Intel Xeon), summing to 6 s.", "HSE06+SOC single point with band energies, 2 runs (13 atoms, 25 k-points, light settings): 2.2 min (bands at 18 k-points) and 2.2 min (bands at 13 k-points) on 16 vCPUs (Intel Xeon).", "BoltzTraP2, band interpolation and Boltzmann transport (13 atoms, 10 bands, 98 irreducible k-points): 4 s on 4 vCPUs (AMD EPYC).", "BoltzTraP2, band interpolation and search for valleys (13 atoms, 10 bands, 98 irreducible k-points): 2 s on 4 vCPUs (AMD EPYC).", "Together these used 90 vCPU-minutes."]}}